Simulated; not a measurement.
{"formula": "MnTi2Te6", "space_group": "C2/m", "property": "magnetocrystalline anisotropy and orbital moments", "method": {"name": "r²SCAN with spin–orbit coupling, in the projected form, by second variation, summed by tetrahedra", "program": "dft", "known_error": "On 20 ferromagnetic metals in our tests, given their measured structures and orders, it had the measured easy direction for 16 and the anisotropy constant within a factor of two for 10, but another order can reverse its sign. r²SCAN has no unique form for spins that can tilt. On 60 random magnets with small cells, in the DFT code but with smearing, older PAW data and coarser k-meshes, the spin–orbit part in its multicollinear form, which we trust less, differed from the projected form's by a median of 21%, and had the other sign for 6. In the projected form, second variation came within 10% of self-consistent runs for 56 of the 58 of those that had both."}, "notes": ["These values belong to the calculated collinear order, which may well not be the real one, and another order would have others.", "The anisotropy is for 0 K, and includes the dipolar energy. We haven't tested the orbital moments against measurements.", "An element's sites are numbered as they come in the structure.", "The remaining notes are on the crystal's structure and ground state.", "r²SCAN+rVV10 can give a metal moments that are too large, or that the real one lacks, and can choose the wrong order."], "values": {"anisotropy_constant_MJ_per_m3": 0.41, "anisotropy_energy_meV_per_magnetic_atom": 0.63, "easy_axis": "[−0.37 0 1]", "hard_axis": "[0.85 0 1]", "direction_is_clear_of_the_k_point_error": true, "spin_magnetisation_T": 0.16, "orbital_moments_μB": {"spins along [−0.37 0 1]": {"Mn": 0.062, "Ti": 0.006, "Te1": 0.008, "Te2": 0.002, "Te3": 0.033}, "spins along b": {"Mn": 0.064, "Ti": -0.002, "Te1": 0.019, "Te2": 0.004, "Te3": 0.02}}}, "structure": {"cell": {"a": 14.449, "b": 3.832, "c": 9.23, "beta": 107.03}, "sites": [["Mn", "2a", 0, 0, 0], ["Ti", "4i", 0.329, 0, 0.6628], ["Te", "4i", 0.0279, 0, 0.3038], ["Te", "4i", 0.3119, 0, 0.3571], ["Te", "4i", 0.3607, 0, 0.9711]], "relaxed_in": "r²SCAN+rVV10", "starting_structure": "a calculated one from the Alexandria database"}, "ground_state": {"method": "r²SCAN+rVV10", "program": "dft", "energy_above_hull_meV_per_atom": 18, "magnetic_order": "ferromagnetic"}, "notes_on_the_results": {"notes": ["Spin–orbit coupling is added to the collinear state by second variation. In r²SCAN the spin moments within atomic spheres are Mn 3.64, Ti 0.17, Te1 −0.08, Te3 −0.12 μB.", "The easiest direction is [−0.37 0 1]. Spins along b cost 0.63 meV per magnetic atom more, and along [0.85 0 1], the hardest, 1.90. The barrier between the first two is K = 0.41 MJ/m³, to within about 0.05 from the k-points and how they are summed.", "In meV per magnetic atom, the energy along b less that along [−0.37 0 1] is made of +0.51 from spin–orbit coupling in second variation with smearing, +0.15 from removing the smearing and −0.04 from the dipolar fields between the atoms (without a sample's shape). Half the change in each element's spin–orbit energy is Mn −0.19, Ti −0.02, Te +0.59. That splits what two elements cause together equally between them, and would add up to the first part if second order were exact.", "Orbital moments are means over a site's atoms, projected on orthogonalised (Löwdin) atomic orbitals, in second variation, and positive where parallel to the atom's spin.", "The anisotropy field 2|K|/M would be 6.4 T and the hardness 4.42, but no field, magnetic hardness or energy product is given as a value where μ₀M is under 0.2 T.", "The dipolar part is summed over the spin density of the run without spin–orbit coupling. It leaves out each atom's field on itself, taking an atom to be all the points that lie nearest to it.", "In its projected form, r²SCAN sees the spin density only along the direction that is being tested, so a tilt of the spins away from that direction has no exchange field.", "The finest k-mesh has 5,184 points. The directions' energies are summed on it by tetrahedra, which have no smearing but converge more slowly with the k-mesh. The density, the spin and orbital moments and the elements' shares have a Gaussian smearing of 0.1 eV. The PAW data and the cutoff, of 528 eV, are the defaults of the DFT code."]}, "run_times": {"this_property": ["r²SCAN single point (9 atoms, 192 k-points, spin-polarised): 28 s on 8 vCPUs (Intel Xeon).", "NumPy and SciPy, dipolar sum over the spin density: 7 s on 8 vCPUs (Intel Xeon).", "r²SCAN single point with force-theorem magnetic anisotropy, continued from the converged state, 2 runs (9 atoms, 192 k-points, spin-polarised): 3.9 min (1,536-point k-mesh for the non-self-consistent bands) and 9.0 min (5,184-point k-mesh for the non-self-consistent bands) on 8 vCPUs (Intel Xeon).", "Together these used 1.8 vCPU-hours."]}}